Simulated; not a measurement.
{"material": "amorphous SiO₂/largely crystalline HfO₂ with an oxide layer of 75% Ge and 25% In", "family": "dipole layers between amorphous silica and largely crystalline hafnia", "design": {"dopant": "In", "codopant": "Ge", "share": 75}, "added_cations_1e14_per_cm2": {"Ge": 5.44, "In": 1.81}, "method": "Learned potentials made this structure. NEP89 quenched the two films, and PET-MAD relaxed them, and then, with every mass set to 25 u, melted the middle of the stack at 5000 K, held it at 3200 K for 4.5 ps, cooled it to 1400 K in 9 ps and then to 100 K, and relaxed it. r²SCAN at 500 eV (PAW, Γ point, dipole correction) then relaxed it for up to 12 steps, towards 0.12 eV/Å. Atoms tagged 0 stayed where the potentials put them, and those tagged 2 moved as one body. The undoped stacks' and crystalline oxides' values were calculated beforehand in the DFT code, with the same PAW files. A threshold shift is the vacuum step of a blank, which is the same stack with a layer of HfO₂, less this stack's.", "check_against_measurements": "This method missed its check: for six elements, differences between mean shifts were 0.32 V off, where 0.25 was allowed and predicting no change gives 0.44. That supports a large change's direction, and not its size. The other quantities are unchecked. No measured shift was compared for Ge. No measured shift was compared for In.", "limits": "There is no silicon channel, gate metal or fixed charge, and the layer was put at the interface by hand. The potentials have no explicit long-range electrostatics. PET-MAD's energies favour large dipoles more than r²SCAN's do, so it probably exaggerates differences between layers. The slab's free faces can set its gap. The melt's height is fixed by an assumed volume for each oxide, which the added thickness mostly repeats.", "note": "This is one small glass. Its step scatters from glass to glass by 0.6 to 1.2 V, depending on the layer, so only the mean of many is a prediction. A state's shares are as the DFT code divides it among the atoms, and another division would give other shares.", "zero_of_the_shifts": "The blank only adds HfO₂ to HfO₂, which should shift nothing, yet its vacuum step lies 0.26 ± 0.05 V from that of the stack with no layer, for an unknown cause. So the zero of these shifts is unsure by about that much, and those from the blank were mostly more negative than the measured ones. This layer's mean shift is negative from the blank and positive from the stack with no layer, so the calculation doesn't show which way it moves a threshold.", "threshold_shift_of_all_cells_V": {"mean": -0.107, "standard_error": 0.071, "cells": 124, "mean_from_the_stack_with_no_layer": 0.168}, "r2SCAN": {"vacuum_step_hafnia_less_silica_eV": -1.427, "slab_gap_eV": 3.508, "highest_filled_state_shares": {"O": 0.95, "Si": 0.0, "Hf": 0.04, "Ge": 0.0, "In": 0.0}, "lowest_empty_state_shares": {"O": 0.56, "Si": 0.03, "Hf": 0.06, "Ge": 0.11, "In": 0.25}, "threshold_shift_V": -0.195, "largest_force_left_eV_per_angstrom": 0.064, "dopants": {"Ge": {"effective_coordination_number": 3.94, "oxygen_bond_angstrom": 1.751, "share_of_its_oxygens_on_Si": 0.38, "share_of_its_oxygens_on_Hf": 0.43}, "In": {"effective_coordination_number": 4.87, "oxygen_bond_angstrom": 2.155, "share_of_its_oxygens_on_Si": 0.5, "share_of_its_oxygens_on_Hf": 0.4}}, "Si_O_Si_bridges": 43, "oxygens_on_one_Si": 10, "O_O_bonds": 0}, "structure_from_the_learned_potentials": {"cell_angstrom": [10.5, 10.5, 29.0], "elements": "O Si O Si O O O Si Si Si Si O O O O O O O Si O O O O O O O O Si Si O O O Si Si Si Si O O O O O Si O Si Si O O Si O O O Si Si Si O O Si O O O O O O O O O O Si Si O O Si O O O O Hf O Hf O Hf O O O O O O O Hf O O O O Hf O Hf Hf Hf Hf Hf O O O O O O O O Hf Hf O O O O O O O O Hf Hf O O Hf O Hf O O Hf O Hf O Hf O O Hf O Hf O Hf Hf O Hf O O O Ge Ge O O Ge O O O In In Ge O Ge O O O O O O Ge O O", "tags": "11100011011101111000110011011101001011001111000111100000000100000100000112211211111112122112122122112222121111211122211212222222211211212212112211111111111111111111111", "positions_angstrom": [[9.692, 6.655, 12.606], [3.839, 2.744, 11.974], [7.338, 2.385, 10.418], [8.991, 2.382, 6.402], [5.299, 9.043, 7.301], [9.316, 6.219, 5.316], [2.345, 9.128, 12.79], [9.25, 9.818, 10.915], [4.609, 7.704, 7.884], [1.702, 4.547, 11.216], [6.892, 2.876, 11.924], [1.843, 10.481, 10.516], [9.418, 9.768, 7.663], [10.329, 10.076, 12.1], [6.884, 5.572, 9.606], [1.912, 4.06, 9.692], [4.236, 5.184, 9.657], [3.86, 3.095, 8.189], [1.38, 1.75, 6.761], [6.755, 5.609, 5.308], [2.881, 4.041, 12.164], [4.919, 7.616, 9.467], [10.026, 8.776, 5.315], [5.055, 3.831, 6.05], [7.335, 4.414, 12.42], [8.914, 0.552, 9.88], [8.08, 2.36, 7.756], [5.449, 6.18, 10.034], [10.28, 5.755, 11.424], [4.354, 8.089, 14.661], [10.437, 7.407, 7.514], [7.214, 1.84, 13.174], [5.292, 5.45, 5.982], [2.692, 6.386, 6.333], [2.699, 0.951, 9.522], [8.342, 5.941, 8.942], [1.364, 6.164, 11.162], [9.473, 5.648, 10.028], [0.071, 2.704, 6.674], [8.96, 0.892, 5.697], [3.968, 2.073, 13.447], [1.422, 10.303, 12.08], [0.194, 4.191, 11.791], [3.76, 9.221, 13.59], [9.948, 10.167, 6.165], [8.339, 5.241, 7.501], [8.464, 3.611, 5.483], [7.733, 1.4, 9.124], [7.909, 9.289, 11.595], [1.547, 1.121, 13.045], [5.334, 3.199, 11.686], [4.161, 2.634, 6.667], [5.199, 0.071, 7.816], [8.218, 5.172, 5.882], [0.951, 0.298, 6.163], [2.693, 2.35, 5.995], [10.4, 7.28, 5.883], [2.547, 5.174, 7.426], [3.906, 0.121, 8.794], [10.098, 8.735, 9.994], [8.208, 7.57, 8.782], [5.4, 6.366, 7.349], [3.919, 6.022, 5.299], [6.625, 0.3, 8.524], [1.715, 1.569, 8.324], [3.343, 1.936, 10.663], [4.995, 1.237, 6.69], [9.597, 8.398, 8.513], [3.162, 4.442, 8.754], [3.12, 7.67, 7.227], [1.366, 6.71, 5.481], [6.289, 5.608, 12.825], [5.482, 4.442, 18.076], [1.87, 9.73, 23.697], [1.87, 6.232, 23.701], [8.83, 5.275, 15.017], [3.956, 4.489, 19.444], [1.868, 2.729, 23.697], [7.06, 9.669, 18.636], [10.343, 6.182, 20.062], [4.07, 0.909, 19.517], [8.651, 9.171, 17.357], [3.443, 5.992, 16.124], [5.451, 6.272, 19.93], [5.498, 0.644, 17.948], [4.275, 4.482, 21.688], [0.543, 6.15, 16.238], [9.524, 4.488, 21.686], [3.02, 7.981, 23.273], [5.514, 9.736, 20.097], [0.297, 9.798, 19.951], [9.528, 7.98, 21.688], [2.064, 2.388, 15.688], [3.017, 0.98, 23.27], [6.795, 0.983, 21.884], [2.089, 6.505, 17.471], [0.434, 9.73, 22.168], [5.685, 6.232, 22.172], [4.15, 8.085, 19.54], [9.597, 8.044, 19.572], [9.521, 0.986, 21.685], [1.55, 4.482, 21.883], [9.561, 9.734, 23.636], [9.559, 2.734, 23.637], [7.897, 3.445, 19.396], [9.562, 6.232, 23.643], [6.878, 2.515, 16.119], [8.855, 8.428, 14.638], [1.478, 9.745, 18.104], [9.568, 4.38, 19.5], [6.799, 4.483, 21.882], [10.326, 3.76, 17.511], [0.097, 2.75, 20.054], [7.706, 7.591, 19.142], [4.271, 0.981, 21.687], [7.122, 6.231, 23.7], [4.312, 9.733, 23.645], [3.013, 6.41, 19.376], [6.58, 2.583, 18.167], [8.266, 0.982, 23.269], [2.934, 9.702, 19.754], [4.312, 6.229, 23.641], [8.271, 7.981, 23.272], [1.554, 7.981, 21.881], [3.017, 4.479, 23.272], [7.118, 2.734, 23.699], [6.802, 7.98, 21.883], [5.681, 2.733, 22.171], [7.12, 9.73, 23.698], [9.532, 0.96, 19.596], [6.332, 10.303, 15.074], [5.682, 9.731, 22.172], [8.531, 5.532, 17.829], [8.371, 9.789, 20.091], [0.432, 2.732, 22.168], [7.156, 6.905, 13.434], [8.269, 4.482, 23.271], [1.546, 0.981, 21.881], [1.721, 2.559, 17.665], [0.434, 6.233, 22.172], [5.4, 2.563, 19.927], [6.573, 6.301, 18.112], [4.276, 7.987, 21.69], [4.308, 2.731, 23.64], [2.929, 2.602, 19.418], [8.815, 6.758, 14.092], [2.624, 1.456, 14.373], [5.201, 5.271, 13.974], [2.951, 0.722, 17.649], [9.705, 5.138, 16.552], [0.665, 7.871, 18.293], [3.06, 8.431, 17.5], [3.394, 10.364, 14.811], [4.508, 9.779, 16.535], [6.851, 9.176, 13.279], [7.29, 1.332, 14.926], [4.956, 9.552, 12.608], [4.82, 6.417, 15.243], [0.397, 1.057, 18.094], [7.945, 1.076, 18.383], [2.386, 4.492, 18.018], [5.477, 6.307, 11.634], [0.663, 9.645, 16.159], [5.549, 8.294, 17.957], [9.471, 9.644, 15.881], [6.281, 6.559, 16.161], [8.921, 0.652, 15.125]]}, "structure_after_r2SCAN": {"cell_angstrom": [10.5, 10.5, 29.0], "elements": "O Si O Si O O O Si Si Si Si O O O O O O O Si O O O O O O O O Si Si O O O Si Si Si Si O O O O O Si O Si Si O O Si O O O Si Si Si O O Si O O O O O O O O O O Si Si O O Si O O O O Hf O Hf O Hf O O O O O O O Hf O O O O Hf O Hf Hf Hf Hf Hf O O O O O O O O Hf Hf O O O O O O O O Hf Hf O O Hf O Hf O O Hf O Hf O Hf O O Hf O Hf O Hf Hf O Hf O O O Ge Ge O O Ge O O O In In Ge O Ge O O O O O O Ge O O", "tags": "11100011011101111000110011011101001011001111000111100000000100000100000112211211111112122112122122112222121111211122211212222222211211212212112211111111111111111111111", "positions_angstrom": [[9.704, 6.765, 12.443], [3.864, 2.751, 11.91], [7.322, 2.431, 10.295], [8.991, 2.382, 6.402], [5.299, 9.043, 7.301], [9.316, 6.219, 5.316], [2.219, 9.064, 12.646], [9.212, 9.828, 10.863], [4.609, 7.704, 7.884], [1.715, 4.545, 11.209], [6.889, 2.906, 11.783], [1.784, 10.469, 10.432], [9.418, 9.768, 7.663], [10.251, 10.12, 12.066], [6.887, 5.58, 9.606], [1.921, 4.038, 9.691], [4.236, 5.192, 9.629], [3.86, 3.095, 8.189], [1.38, 1.75, 6.761], [6.755, 5.609, 5.308], [2.889, 4.028, 12.152], [4.916, 7.628, 9.459], [10.026, 8.776, 5.315], [5.055, 3.831, 6.05], [7.378, 4.42, 12.267], [8.918, 0.579, 9.849], [8.08, 2.36, 7.756], [5.444, 6.186, 9.997], [10.319, 5.786, 11.35], [4.34, 8.028, 14.339], [10.437, 7.407, 7.514], [7.207, 1.81, 12.956], [5.292, 5.45, 5.982], [2.692, 6.386, 6.333], [2.69, 0.942, 9.502], [8.342, 5.941, 8.942], [1.407, 6.165, 11.102], [9.519, 5.626, 9.959], [0.071, 2.704, 6.674], [8.96, 0.892, 5.697], [4.03, 2.042, 13.354], [1.346, 10.29, 11.981], [0.202, 4.235, 11.788], [3.674, 9.177, 13.35], [9.948, 10.167, 6.165], [8.339, 5.241, 7.501], [8.464, 3.611, 5.483], [7.733, 1.398, 9.082], [7.852, 9.262, 11.452], [1.561, 1.127, 12.887], [5.333, 3.257, 11.573], [4.161, 2.634, 6.667], [5.199, 0.071, 7.816], [8.218, 5.172, 5.882], [0.951, 0.298, 6.163], [2.693, 2.35, 5.995], [10.4, 7.28, 5.883], [2.547, 5.174, 7.426], [3.906, 0.121, 8.794], [10.105, 8.746, 9.982], [8.208, 7.57, 8.782], [5.4, 6.366, 7.349], [3.919, 6.022, 5.299], [6.625, 0.3, 8.524], [1.715, 1.569, 8.324], [3.337, 1.919, 10.635], [4.995, 1.237, 6.69], [9.597, 8.398, 8.513], [3.162, 4.442, 8.754], [3.12, 7.67, 7.227], [1.366, 6.71, 5.481], [6.31, 5.574, 12.699], [5.45, 4.472, 17.725], [1.856, 9.772, 23.311], [1.857, 6.274, 23.315], [8.776, 5.265, 14.714], [3.929, 4.532, 19.094], [1.854, 2.771, 23.311], [7.054, 9.71, 18.302], [10.338, 6.224, 19.661], [4.053, 0.95, 19.166], [8.796, 9.231, 17.15], [3.399, 5.97, 15.832], [5.442, 6.309, 19.568], [5.479, 0.702, 17.601], [4.261, 4.524, 21.301], [0.49, 6.163, 15.91], [9.511, 4.529, 21.3], [3.007, 8.022, 22.886], [5.5, 9.779, 19.723], [0.276, 9.843, 19.569], [9.514, 8.021, 21.302], [2.047, 2.458, 15.438], [3.003, 1.022, 22.884], [6.782, 1.024, 21.498], [2.041, 6.531, 17.148], [0.421, 9.772, 21.782], [5.672, 6.273, 21.786], [4.129, 8.126, 19.175], [9.58, 8.098, 19.178], [9.508, 1.028, 21.299], [1.536, 4.524, 21.497], [9.547, 9.776, 23.25], [9.545, 2.776, 23.251], [7.903, 3.448, 19.063], [9.549, 6.273, 23.257], [6.858, 2.561, 15.802], [8.79, 8.458, 14.474], [1.467, 9.784, 17.745], [9.561, 4.416, 19.144], [6.786, 4.525, 21.495], [10.273, 3.738, 17.156], [0.125, 2.783, 19.647], [7.689, 7.637, 18.782], [4.257, 1.023, 21.301], [7.108, 6.273, 23.314], [4.298, 9.774, 23.259], [3.006, 6.451, 19.034], [6.563, 2.628, 17.834], [8.253, 1.024, 22.883], [2.924, 9.738, 19.402], [4.298, 6.271, 23.254], [8.257, 8.023, 22.885], [1.541, 8.023, 21.495], [3.004, 4.521, 22.885], [7.105, 2.775, 23.312], [6.788, 8.022, 21.497], [5.668, 2.775, 21.785], [7.107, 9.772, 23.312], [9.501, 1.001, 19.212], [6.314, 10.304, 14.841], [5.669, 9.772, 21.786], [8.511, 5.54, 17.498], [8.346, 9.835, 19.76], [0.418, 2.774, 21.782], [7.138, 6.915, 13.247], [8.255, 4.524, 22.885], [1.532, 1.023, 21.494], [1.666, 2.598, 17.397], [0.42, 6.274, 21.785], [5.391, 2.598, 19.572], [6.571, 6.324, 17.786], [4.263, 8.029, 21.304], [4.295, 2.773, 23.254], [2.926, 2.646, 19.093], [8.791, 6.813, 13.902], [2.634, 1.441, 14.208], [5.248, 5.15, 13.836], [2.927, 0.768, 17.328], [9.676, 5.114, 16.216], [0.675, 7.917, 17.929], [3.06, 8.452, 17.162], [3.361, 10.318, 14.584], [4.527, 9.79, 16.25], [6.697, 9.151, 13.058], [7.285, 1.324, 14.685], [4.831, 9.57, 12.34], [4.788, 6.388, 14.979], [0.351, 1.065, 17.708], [7.912, 1.1, 18.012], [2.297, 4.54, 17.737], [5.425, 6.31, 11.588], [0.721, 9.679, 15.776], [5.55, 8.336, 17.606], [9.514, 9.684, 15.607], [6.258, 6.605, 15.863], [8.916, 0.687, 14.901]]}, "run_times": ["melt and quench of 2 cells with the learned potential PET-MAD, 64 runs (167 atoms): 2,345 to 8,513 s each on 4 vCPUs (AMD EPYC, Intel Xeon).", "r²SCAN relaxation, 126 runs (167 atoms): 116 to 744 s each on 16 vCPUs (AMD EPYC, Intel Xeon).", "HSE06 single point, 4 runs (167 atoms): 436 to 985 s each on 16 vCPUs (AMD EPYC, Intel Xeon).", "r²SCAN relaxation (167 atoms): 988 s on 16 vCPUs (Intel Xeon)."]}